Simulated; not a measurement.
{"formula": "Sc2HfS5", "space_group": "Cmcm", "property": "phonon spectrum", "method": {"name": "harmonic phonons by finite displacements in r²SCAN", "program": "The DFT code for the forces and phonopy 4.13 for the interpolation, with our own scripts for the force constants and sums", "known_error": "In our tests of r²SCAN on insulators without moments, the highest optical frequency at Γ, without any longitudinal shift, was typically 1.3% from the measured one (91 crystals) and the entropy at 298 K 1.2% (62), with nine in ten within about 6 and 4%, but one soft polar mode was 30% too low."}, "notes": ["The force constants are from frozen waves at 6 distinct wavevectors, on a superlattice that is at least 10 Å across.", "The LO–TO splitting is from Born charges and ε∞ found by perturbation theory with r²SCAN.", "The optical frequencies at Γ are without the shift of the longitudinal modes.", "The sums over the modes are given whether or not the crystal survives to each temperature, and leave out anharmonicity and thermal expansion.", "An instability between the calculated wavevectors could be missed, as could a weak one to a uniform strain.", "The Debye temperature is that of a Debye spectrum with the same mean frequency, and can lie far from the usual one, which rests on the sound waves.", "Wavevectors q are in the reciprocal axes of the conventional cell. After ≡ comes the shortest equivalent one.", "The values leave out spin–orbit coupling.", "The remaining notes are on the crystal's structure and ground state.", "The gap in r²SCAN is typically 20 to 30% too narrow, by our tests."], "caution": "Some of these results are doubtful; see the notes after them.", "structure": {"cell": {"a": 5.012, "b": 12.272, "c": 12.311}, "sites": [["Sc", "8f", 0, 0.1458, 0.0545], ["Hf", "4c", 0, 0.7997, 0.25], ["S", "4c", 0, 0.2482, 0.25], ["S", "8f", 0, 0.0474, 0.6216], ["S", "8f", 0, 0.3186, 0.5742]], "relaxed_in": "r²SCAN", "starting_structure": "a calculated one from the Alexandria database"}, "values": {"has_imaginary_modes": false, "highest_frequency_cm-1": 447, "optical_frequencies_at_gamma_cm-1": [33, 52, 70, 73, 81, 84, 85, 94, 109, 112, 118, 132, 136, 142, 146, 152, 154, 173, 186, 188, 195, 212, 227, 227, 231, 237, 249, 253, 256, 257, 260, 270, 272, 283, 290, 321, 333, 336, 337, 348, 348, 354, 391, 402, 407], "highest_longitudinal_frequency_at_gamma_cm-1": 447, "frequencies_at_zone_boundary_cm-1": {"q = (1/2, 1/2, 0)": [19, 50, 57, 62, 70, 86, 86, 88, 105, 114, 115, 129, 150, 155, 162, 166, 169, 174, 190, 194, 199, 208, 209, 213, 216, 223, 231, 240, 242, 243, 267, 273, 273, 282, 289, 291, 321, 323, 326, 329, 335, 337, 359, 361, 365, 381, 408, 412], "q = (1, 0, 0) ≡ (0, 1, 0)": [33, 36, 57, 58, 65, 70, 74, 78, 79, 89, 94, 98, 103, 123, 131, 136, 138, 146, 152, 160, 180, 182, 189, 202, 206, 212, 227, 231, 238, 243, 255, 260, 268, 269, 271, 278, 290, 298, 321, 336, 337, 339, 342, 348, 361, 372, 422, 435], "q = (1/2, 1/2, 1/2)": [37, 37, 59, 59, 75, 75, 92, 92, 110, 110, 132, 132, 152, 152, 159, 159, 174, 174, 184, 184, 201, 201, 212, 212, 217, 217, 234, 234, 244, 244, 274, 274, 279, 279, 300, 300, 322, 322, 324, 324, 334, 334, 357, 357, 376, 376, 410, 410], "q = (0, 0, 1/2)": [38, 38, 38, 38, 51, 51, 70, 70, 85, 85, 109, 109, 121, 121, 138, 138, 138, 138, 149, 149, 182, 182, 189, 189, 227, 227, 231, 231, 241, 241, 254, 254, 262, 262, 271, 271, 315, 315, 326, 326, 345, 345, 348, 348, 391, 391, 404, 404], "q = (1, 0, 1/2) ≡ (0, 1, 1/2)": [42, 42, 54, 54, 58, 58, 85, 85, 88, 88, 95, 95, 121, 121, 128, 128, 142, 142, 157, 157, 178, 178, 190, 190, 209, 209, 227, 227, 240, 240, 259, 259, 270, 270, 283, 283, 296, 296, 326, 326, 333, 333, 345, 345, 371, 371, 426, 426]}, "dispersion_cm-1": {"(ζ, 0, 0)": {"ζ = 0": [0, 0, 0, 33, 52, 70, 73, 84, 85, 88, 94, 109, 115, 118, 132, 135, 142, 146, 152, 154, 173, 186, 188, 195, 212, 227, 227, 231, 237, 249, 253, 256, 257, 259, 272, 283, 290, 321, 322, 333, 337, 348, 348, 354, 391, 402, 407, 417], "ζ = 1/2*": [17, 51, 62, 66, 71, 75, 87, 88, 107, 109, 117, 128, 150, 158, 163, 165, 165, 175, 188, 192, 202, 207, 208, 216, 219, 222, 235, 237, 243, 243, 267, 270, 276, 285, 289, 290, 321, 323, 327, 330, 336, 337, 359, 360, 365, 381, 406, 412], "ζ = 1": [33, 36, 57, 58, 65, 70, 74, 78, 79, 89, 94, 98, 103, 123, 131, 136, 138, 146, 152, 160, 180, 182, 189, 202, 206, 212, 227, 231, 238, 243, 255, 260, 268, 269, 271, 278, 290, 298, 321, 336, 337, 339, 342, 348, 361, 372, 422, 435]}, "(0, ζ, 0)": {"ζ = 0": [0, 0, 0, 33, 52, 70, 73, 81, 84, 85, 94, 109, 112, 118, 132, 136, 142, 146, 152, 155, 173, 186, 191, 195, 212, 227, 227, 231, 242, 249, 256, 257, 259, 270, 272, 283, 290, 292, 321, 333, 336, 337, 348, 348, 378, 391, 407, 447], "ζ = 1/2*": [25, 32, 36, 54, 68, 68, 73, 78, 80, 84, 99, 105, 106, 126, 131, 134, 138, 139, 144, 163, 181, 186, 188, 196, 203, 222, 229, 234, 239, 243, 253, 255, 265, 269, 272, 283, 290, 297, 321, 335, 336, 337, 348, 353, 358, 383, 417, 441], "ζ = 1": [33, 36, 57, 58, 65, 70, 74, 78, 79, 89, 94, 98, 103, 123, 131, 136, 138, 146, 152, 160, 180, 182, 189, 202, 206, 212, 227, 231, 238, 243, 255, 260, 268, 269, 271, 278, 290, 298, 321, 336, 337, 339, 342, 348, 361, 372, 422, 435]}, "(0, 0, ζ)": {"ζ = 0": [0, 0, 0, 33, 52, 70, 73, 81, 84, 85, 94, 109, 112, 118, 132, 135, 142, 152, 154, 166, 173, 186, 188, 195, 220, 227, 231, 235, 237, 249, 253, 257, 259, 262, 270, 272, 290, 321, 333, 336, 337, 340, 348, 354, 391, 391, 402, 407], "ζ = 1/4*": [19, 20, 37, 39, 49, 59, 63, 82, 86, 89, 101, 109, 111, 123, 134, 136, 141, 149, 149, 158, 177, 186, 187, 193, 223, 228, 231, 234, 237, 247, 251, 256, 261, 262, 270, 271, 299, 323, 327, 331, 341, 343, 347, 352, 391, 391, 402, 406], "ζ = 1/2": [38, 38, 38, 38, 51, 51, 70, 70, 85, 85, 109, 109, 121, 121, 138, 138, 138, 138, 149, 149, 182, 182, 189, 189, 227, 227, 231, 231, 241, 241, 254, 254, 262, 262, 271, 271, 315, 315, 326, 326, 345, 345, 348, 348, 391, 391, 404, 404]}}, "density_of_states": {"bin_width_cm-1": 25, "percent_of_modes": [1, 4, 8, 7, 6, 6, 8, 8, 9, 7, 8, 6, 4, 9, 5, 3, 4, 1]}, "mean_frequency_cm-1": 212, "mean_frequency_by_element_cm-1": {"Sc": 211, "Hf": 112, "S": 233}, "debye_temperature_of_the_mean_frequency_K": 407, "widest_gap_cm-1": 0, "zero_point_energy_meV_per_atom": 39.5, "vibrational_free_energy_meV_per_atom": {"50 K": 39, "100 K": 36, "200 K": 19, "298 K": -7, "600 K": -129, "1000 K": -349}, "vibrational_entropy_J_per_K_mol_atoms": {"50 K": 3.4, "100 K": 9.6, "200 K": 21.2, "298 K": 29.8, "600 K": 46.3, "1000 K": 58.8}, "isochoric_heat_capacity_J_per_K_mol_atoms": {"50 K": 5.7, "100 K": 12.9, "200 K": 20.1, "298 K": 22.5, "600 K": 24.3, "1000 K": 24.7}, "isochoric_specific_heat_at_298_K_J_per_g_K": 0.42, "mean_on_site_force_constant_N_per_m": {"Sc": 136, "Hf": 183, "S": 125}, "rms_displacement_along_one_axis_at_298_K_Å": null, "rms_displacement_along_one_axis_at_0_K_Å": null, "rms_displacement_by_axis_at_298_K_Å": null}, "ground_state": {"method": "r²SCAN", "program": "dft", "energy_above_hull_meV_per_atom": 76, "magnetic_order": "none"}, "notes_on_the_results": {"notes": ["No mode is imaginary at the wavevectors that were calculated. Between them the interpolation dips to 3i cm⁻¹ in a few modes, which is probably its own error.", "The zone's boundary is listed only where a wave doubles the cell. The softest mode there has 99% of its kinetic energy on S, and moves the atoms mostly along a. S moves furthest.", "The spectrum has no gap wider than 6 cm⁻¹.", "The displacements are unsettled and may be far off, and the sums at 50 to 200 K are less sure than the rest, since they rest on the longest waves, which the interpolation makes too soft.", "The dispersion's lines are in the reciprocal axes of the conventional cell, and run from Γ up to the wave that doubles the primitive cell. A point with * is interpolated, which is least sure for the lowest branches, and can make a real mode imaginary. At ζ = 0 the longitudinal modes have their shift for that direction. Here the interpolation may well make the lowest modes too soft."]}, "run_times": {"this_property": ["r²SCAN single point, 66 runs: from 9 s (16 atoms, 64 k-points) to 73 s (32 atoms, 32 k-points) on 16 vCPUs, summing to 36 min.", "r²SCAN DFPT permittivity and Born charges with their ground state (16 atoms, 48 k-points, further k-points of its own for the field's response): 81 s on 16 vCPUs (Intel Xeon).", "phonopy, phonon spectrum and thermal properties from given force constants (16 atoms): 3 s on 4 vCPUs (AMD EPYC).", "phonopy, phonon density of states from given force constants (16 atoms): 1 s on 4 vCPUs (AMD EPYC).", "phonopy, phonon dispersion from given force constants (16 atoms): 2 s on 4 vCPUs (AMD EPYC).", "Together these used 10 vCPU-hours."]}}